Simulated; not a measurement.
{"formula": "MnPO4", "space_group": "C2/c", "property": "refractive index and optical absorption", "method": {"name": "r²SCAN+U by independent particles, moved to HSE06's gap, without excitons, local fields, phonons or spin–orbit coupling", "program": "dft", "known_error": "We have no test on magnets, and in our tests on 54 other crystals with direct gaps over 1.2 eV, it missed the refractive index measured below the gap by 3% on average."}, "notes": ["In a magnet one shift for all transitions is crude, and those within an ion's own shell, which colour many such crystals, are missing.", "The onsets share the error of HSE06's gap. In our tests on 44 magnetic insulators of 3d metals, HSE06 missed the measured gap, mostly an edge of absorption, by 0.7 eV on average, and was usually too wide.", "The remaining notes are on the crystal's structure and ground state.", "In our tests on oxides, the gap in r²SCAN with a U missed measured ones by 0.5 eV on average, and was about as often too wide as too narrow.", "r²SCAN+U can choose the wrong magnetic order, or give one to a crystal that really has none."], "values": {"refractive_index_at_long_wavelengths": 1.91, "electronic_permittivity": 3.64, "refractive_index_at_589_nm": 1.99, "refractive_index_at_589_nm_by_polarisation": {"at 39° from a": 1.82, "at 45° from c": 2.07, "along b": 2.07}, "birefringence_at_long_wavelengths": 0.223, "birefringence_at_589_nm": 0.25, "abbe_number": null, "onset_of_direct_absorption_at_1_per_μm_eV": 2.76, "onset_above_band_gap_eV": 0.02, "onset_of_direct_absorption_at_10_per_μm_eV": 3.41, "direct_absorption_at_589_nm_per_μm": 0, "efficiency_of_an_ideal_solar_cell_0.5_μm_thick_by_direct_absorption_percent": 7.5}, "measured": ["Measured on MnPO4 (purpurite, Pnma): refractive index 1.92 (single crystal, at 589 nm, greatest principal value).", "Measured on MnPO4 (purpurite, Pnma): refractive index 1.85 (single crystal, at 589 nm, least principal value).", "Measured on MnPO4 (purpurite, Pnma): size of the birefringence 0.07 (at 589 nm)."], "structure": {"cell": {"a": 5.284, "b": 7.711, "c": 6.525, "beta": 95.71}, "sites": [["Mn", "4a", 0, 0, 0], ["P", "4e", 0, 0.3463, 0.25], ["O", "8f", 0.0032, 0.2389, 0.0546], ["O", "8f", 0.2401, 0.4643, 0.2676]], "relaxed_in": "r²SCAN+U (U = 1.7 eV on Mn)", "starting_structure": "a calculated one from the Alexandria database"}, "ground_state": {"method": "r²SCAN+U", "program": "dft", "energy_above_hull_meV_per_atom": 0, "magnetic_order": "ferromagnetic"}, "notes_on_the_results": {"notes": ["Every transition is moved up by 1.36 eV, which makes the least direct gap 2.75 eV, as in HSE06. That is also its band gap.", "The transition across r²SCAN+U's least direct gap, at Γ, is forbidden or nearly so: its Kane energy 2|p|²/m is under 0.01 eV. No transition at that point up to 3.0 eV higher has a mean Kane energy of 1 eV.", "The polarisations' onsets lie close together: their spread, from where one reaches 1 per μm to where all do, is 0.07 eV.", "Up to 10 eV, the mean ε₂, smoothed, has peaks of 1.8 at 4.2 eV, 3.2 at 6.5 eV and 1.9 at 7.6 eV.", "The mean index rises by 0.0925 from 656 to 486 nm, for an Abbe number of 10.7, which doesn't count, since the crystal absorbs at or near those wavelengths.", "Sunlight (AM1.5G) offers 3.6 mA/cm² above the band gap of 2.74 eV, of which a film 500 nm thick on a mirror, with no reflection at its front, absorbs 3.4. With only the radiative loss of a perfect absorber with that gap, a film's efficiency would be 7.5%.", "The remaining notes are on the crystal's structure and ground state.", "The gap depends on the magnetic order: on the k-points of the final runs in r²SCAN+U, an order with opposed spins at +5.0 meV per Mn has a gap about 0.4 eV wider than the given order's."]}, "run_times": {"this_property": ["HSE06 single point with band energies (12 atoms, 63 k-points, bands at 6 k-points, spin-polarised): 24 s on 16 vCPUs (AMD EPYC).", "r²SCAN+U single point with independent-particle optics, 2 runs (12 atoms, 384 k-points, spin-polarised): 30 s (1 k-point for the optics, 26 empty bands) and 3.0 min (42 empty bands) on 16 vCPUs (AMD EPYC).", "Together these used 63 vCPU-minutes."]}}